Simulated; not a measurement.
{"film": "hydrogenated amorphous silicon carbonitride (SiCN:H) with 21% H", "gas": "NH₃", "method": "Plane-wave PAW DFT in VASP 6.6.1, at Γ, in fixed periodic cells with one neutral molecule or atom of the gas. The learned potential PET-MAD-S 1.6, with D3, proposed the sites and paths, and chose the optimiser's steps. Any structure here was then relaxed on r²SCAN+rVV10's own forces, with a cutoff of 400 eV and VASP's standard PAW datasets for most non-metals. Those settings also gave the vibrations, and leave multiple bonds such as N₂'s about 1% too long. Energies are single points at those structures, with more accurate datasets and a cutoff of 600 eV, in r²SCAN+rVV10, rev-vdW-DF2, PBE0-D3(BJ) and r²SCAN. The last lacks long-range dispersion, and any of them may prefer another site or path than the first's. Spin is assumed to be absent. Energies have no zero-point or thermal term, unless they say so.", "cells": "The film is modelled by 5 periodic cells, with no surface, which were chosen from 12 for a low energy and a wide gap. Each was built from chosen groups, with no dangling bond, by Wooten, Winer and Weaire's bond switching on our own rough springs, at a chosen 2.35 g/cm³, so its chemistry is assumed, and a deposited film has more defects. The learned potential PET-MAD-S 1.6 then relaxed each, with or without a brief anneal, and kept whichever of 60 or more local disturbances lowered it, and r²SCAN+rVV10 relaxed it to zero stress. Relaxing them broke a few bonds in four of the five, so their gaps may be those of defects. This case tried 5 of them, with their atoms relaxed again in VASP.", "check_against_measurements": "This case has no verdict of its own. r²SCAN+rVV10's medians, with zero-point energy, were compared with measurements by marks that were set beforehand. Plain, melt-quenched amorphous SiO₂ passes, against silica glass. For He, Ne, H₂, O₂, Ar and N₂ the barriers to diffusion are off by 0.11 eV (14%) on average, and the permeabilities, at 200 to 1,000 °C, by a factor of 5. With Kr too, the permeabilities' activation energies are off by 0.16 eV (19%). Ar's barriers are too high, and O₂'s and N₂'s too low. SiO₂ of ordinary density that was built by bond switching is too open: its permeabilities are about 30 times too high, and their activation energies just miss their mark of 25%. A looser set of four barriers to diffusion, whose real films may differ from these cells, is off by 44%, and misses its mark of 35%. He's in amorphous ZrSiO₄ is within 1%, and water's is too low by under 10% in SiO₂ and by about a quarter in porous SiCOH, but H₂'s in hydrogenated carbon is six times too high. Against membranes that probably have pores or defects, with no mark, the activation energies of He and H₂ in SiC:H are six to eight times too high, and in the most methylated SiCOH, He's is about 20% too high and CO₂'s a third of the measured one. So a deposited film may pass a gas far more easily than these cells do.", "known_errors": "These are of the barrier to permeation in r²SCAN+rVV10, with percentages of the values' mean size. A case's cells scatter by 0.42 eV (37%) on average, as a standard deviation, so a median of five is itself rough. In cells of 22 films, nearly all of light elements, eight k-points or single points in a second code (our DFT code) each moved it by under 0.01 eV (under 1%) on average. Relaxing at the final settings moved it by 0.02 eV (1%), mostly through one cell that fell by a fifth. In the learned potential, eight copies of the cell with one molecule lowered it by 0.04 eV (3%) on average, and by up to 0.12 eV, in the 20 that converged. A harder search from another seed gave the same value, to 0.03 eV, in 24 of 28 cells, a lower one in two, a higher one in one, and no path in one. ", "film_alone": {"atoms_in_a_cell": {"Si": 46, "N": 32, "C": 26, "H": 28}, "density_g_per_cm3": 2.45, "median_gap_at_Γ_eV": {"r²SCAN+rVV10": 1.91, "rev-vdW-DF2": 1.65, "PBE0-D3(BJ)": 3.42, "r²SCAN": 1.92}}, "definitions": "A cell's path is the lowest that was found on which the gas can go on without end, in any one direction, through the periodic film. A window is a narrow place between two voids, and a top is a maximum of the energy along a path. The barrier to permeation is the highest top's energy minus the free gas's, and is negative where the whole path lies below that. The barrier to diffusion is that top's energy minus the cell's lowest site's, for a gas that has come to equilibrium among the sites. The gas has to stay whole, with no new covalent bond, though it may bind to a metal's ion, and H₂O, NH₃, HF and H₂ to any cation. Nothing here includes pinholes, cracks, grain boundaries, pores wider than a cell or transport after a reaction, any of which can carry far more in a real film. The potential searched the windows, dropping any hop in which the gas reacts, and it alone shows that a path joins up. DFT converged those of its tops that could be the highest, and their rivals, and then relaxed to both sides of the highest. A ring is a loop of the film's bonds at that top. The gas is followed in straight lines from the top to the minima on both sides, and may cross the smallest ring well before or after the top, which counts only if that ring is still whole. A larger ring is also named if one was found around the gas at the top. A top's lowest vibration is taken for the one along the path, and is left out. The gas's vibrations are harmonic, with the film held. One whose force constant is negative or under 0.05 eV/Å² is listed as soft, and is raised to that wherever it's used. The film's strain energy is that of its atoms as they stand, with the gas taken away, minus the relaxed film's. Two of the film's atoms count as bonded up to 0.33 Å beyond their covalent radii's sum, but not a metal to a metal, Si or Ge, nor two cations that only share an edge. A bond is listed as broken or made only if their distance also changes by more than 0.5 Å.", "cells_with_a_value": 5, "doubts": ["Some of these results are doubtful; see the notes after them."], "median_barrier_to_permeation_eV": {"r²SCAN+rVV10": 1.86, "rev-vdW-DF2": 2.02, "PBE0-D3(BJ)": 1.71, "r²SCAN": 2.13}, "methods_with_dispersion_agree_on_that": {"on_the_sign": true, "spread_eV": 0.31, "as_a_percent_of_r²SCAN+rVV10's": 17}, "median_barrier_to_diffusion_eV": {"r²SCAN+rVV10": 2.45, "rev-vdW-DF2": 2.46, "PBE0-D3(BJ)": 2.28, "r²SCAN": 2.45}, "r²SCAN+rVV10's_medians_with_the_gas's_zero-point_energy_eV": {"permeation": 2.01, "diffusion": 2.46}, "rough_permeability": {"about": "By transition-state theory at each cell's highest top alone: (kT/h) × (q_top/q_gas) × exp(−E/kT) × L²/(3V) ÷ RT. E is the barrier to permeation with no zero-point energy, L the path's repeat and V the cell's volume. q_top is the partition function of the gas's vibrations there, less the lowest, and q_gas the free ideal gas's in a unit volume, both from the bottoms of their wells. Every method takes r²SCAN+rVV10's vibrations. For a dilute gas, the flux through a film is this times the difference in pressure, divided by the thickness. It leaves out other paths and tops, tunnelling, the film's own motion and any change in the film on heating. It's therefore uncertain by a power of ten at best, and by many where the barrier is high, the film is cold or the cells differ. At 25 °C the median cell's lowest site would be half full at about 1e0 Pa, above which the gas isn't dilute and this may not hold.", "median_log10_of_mol_per_m_s_Pa": {"25 °C": {"r²SCAN+rVV10": -49.5, "rev-vdW-DF2": -52.1, "PBE0-D3(BJ)": -46.9, "r²SCAN": -54.0}, "200 °C": {"r²SCAN+rVV10": -37.2, "rev-vdW-DF2": -38.8, "PBE0-D3(BJ)": -35.5, "r²SCAN": -40.0}, "400 °C": {"r²SCAN+rVV10": -30.8, "rev-vdW-DF2": -32.0, "PBE0-D3(BJ)": -29.7, "r²SCAN": -32.9}}, "r²SCAN+rVV10's_in_each_cell": {"25 °C": [-49.5, -60.6, -38.4, -61.2, -23.4], "200 °C": [-37.2, -44.1, -30.1, -44.3, -20.4], "400 °C": [-30.8, -35.7, -25.8, -35.7, -18.8]}}, "by_cell": {"cell 1": {"search": "The potential tried 72 windows and relaxed 71 hops among 61 sites, in 52,730 force calls. The path repeats after 11.3 Å. DFT was run at 1 of its 5 tops, and at 2 of rival paths.", "highest_top": {"energy_above_the_free_gas_eV": {"r²SCAN+rVV10": 1.86, "rev-vdW-DF2": 2.02, "PBE0-D3(BJ)": 1.71, "r²SCAN": 2.13}, "r²SCAN+rVV10": {"it_is": "a converged saddle", "zero-point_energy_above_the_free_gas's_eV": 0.15, "gas's_wavenumbers_per_cm": [330, 390, 400, 500, 650, 1120, 1630, 1630, 3440, 3590, 3640], "gas's_bonds_Å": [1.008, 1.011, 1.022], "nearest_contacts_Å": "H···H 1.69, H···H 1.74, H···H 1.74, N···H 2.07, H···C 2.11, H···H 2.15", "gas's_Bader_charge": -0.01, "from_its_centre_to_the_untouched_film's_nearest_atom_Å": 1.39, "film's_largest_move_Å": "H 1.02", "film's_strain_energy_eV": 1.08, "film's_bonds_changed": "none", "gas's_atoms_from_its_centre_Å": "N -0.06 0.01 0.02; H 0.36 -0.73 0.56; H 0.00 -0.26 -0.95; H 0.53 0.84 0.14", "film's_atoms_within_4_Å_of_that_centre": "H -0.78 1.26 -1.28; H -0.02 0.14 1.96; H -1.81 0.49 1.02; H -0.92 -1.66 -1.44; H 2.46 -0.50 0.16; C -0.83 1.08 -2.35; H -0.96 -2.18 1.55; C -0.10 -2.38 -1.58; C 2.39 -1.56 -0.09; Si 1.64 -1.83 -1.87; Si 0.11 1.26 2.83; N -2.65 0.95 1.39; H 2.27 1.74 -1.51; C -0.29 -3.04 1.43; Si 0.82 0.85 -3.20; Si 1.63 -2.77 1.21; H -0.87 2.14 -2.69; N 1.85 -0.57 -3.03; Si -0.18 -3.67 -0.27; N -0.02 2.91 2.27; H 3.19 1.30 1.33; C 2.00 2.12 -2.50; H 3.45 -1.90 -0.11; Si -2.63 0.86 -2.82"}}, "barrier_to_diffusion_eV": {"r²SCAN+rVV10": 2.45, "rev-vdW-DF2": 2.46, "PBE0-D3(BJ)": 2.28, "r²SCAN": 2.45}, "the_step_across_that_top_in_r²SCAN+rVV10": {"gas's_move_Å": 5.2, "film's_largest_move_Å": 0.8, "smallest_ring_found_that_the_gas_passes_through": "Si₉C₄N₅", "top_above_the_minima_on_its_two_sides,_at_the_relaxations'_settings_eV": [2.31, 1.56]}}, "cell 2": {"search": "The potential tried 70 windows and relaxed 110 hops among 61 sites, in 60,667 force calls. The path repeats after 11.2 Å. DFT was run at 3 of its 17 tops, and at 4 of rival paths.", "highest_top": {"energy_above_the_free_gas_eV": {"r²SCAN+rVV10": 2.52, "rev-vdW-DF2": 2.55, "PBE0-D3(BJ)": 2.32, "r²SCAN": 2.82}, "r²SCAN+rVV10": {"it_is": "a converged saddle", "zero-point_energy_above_the_free_gas's_eV": 0.15, "gas's_wavenumbers_per_cm": [280, 320, 430, 540, 670, 1220, 1620, 1720, 3400, 3510, 3670], "gas's_bonds_Å": [1.006, 1.017, 1.018], "nearest_contacts_Å": "H···H 1.61, H···H 1.70, H···H 1.78, H···N 1.83, H···H 2.14, H···H 2.16", "gas's_Bader_charge": -0.05, "from_its_centre_to_the_untouched_film's_nearest_atom_Å": 1.05, "film's_largest_move_Å": "H 1.34", "film's_strain_energy_eV": 1.34, "film's_bonds_changed": "none", "gas's_atoms_from_its_centre_Å": "N -0.06 0.01 0.05; H 0.76 -0.41 0.46; H -0.21 -0.55 -0.79; H 0.29 0.89 -0.33", "film's_atoms_within_4_Å_of_that_centre": "H -0.72 1.46 -1.58; H 0.54 -2.16 0.71; H -1.01 2.00 0.99; H 1.81 -1.55 0.88; Si 0.02 1.63 1.97; C -0.48 -2.32 1.05; N 2.57 0.26 -1.09; N 0.93 2.55 -0.72; C -1.27 0.92 -2.35; C 1.91 1.24 1.76; Si -1.62 -2.40 -0.46; H 1.28 2.70 0.22; N -2.78 -1.13 -0.40; N 0.98 -1.20 -2.69; H -2.98 -0.73 0.51; Si 3.04 0.28 0.58; Si -2.74 0.15 -1.60; Si 2.08 1.80 -1.72; Si -0.73 -1.54 2.78; Si 0.13 0.19 -3.31; C -0.93 0.43 3.17; C 2.89 -1.53 1.09; N -1.48 -2.27 -2.24; H -0.42 -3.36 1.39; H -1.98 0.72 3.02; Si 2.65 -0.84 -2.45; N -3.53 1.30 -0.58; C 1.20 1.69 -3.29; Si -0.21 3.76 -1.10; Si 0.01 -2.60 -2.96"}}, "barrier_to_diffusion_eV": {"r²SCAN+rVV10": 3.19, "rev-vdW-DF2": 2.82, "PBE0-D3(BJ)": 3.26, "r²SCAN": 3.24}, "the_step_across_that_top_in_r²SCAN+rVV10": {"gas's_move_Å": 2.5, "film's_largest_move_Å": 2.5, "smallest_ring_found_that_the_gas_passes_through": "Si₇C₅N₂", "top_above_the_minima_on_its_two_sides,_at_the_relaxations'_settings_eV": [0.58, 1.51]}}, "cell 3": {"search": "The potential tried 71 windows and relaxed 61 hops among 38 sites, in 46,673 force calls. The path repeats after 10.7 Å. DFT was run at 3 of its 10 tops, and at 7 of rival paths.", "highest_top": {"energy_above_the_free_gas_eV": {"r²SCAN+rVV10": 1.25, "rev-vdW-DF2": 1.39, "PBE0-D3(BJ)": 1.07, "r²SCAN": 1.53}, "r²SCAN+rVV10": {"it_is": "a converged saddle", "zero-point_energy_above_the_free_gas's_eV": 0.12, "gas's_wavenumbers_per_cm": [230, 280, 390, 420, 670, 970, 1560, 1640, 3450, 3570, 3630], "gas's_bonds_Å": [1.012, 1.012, 1.015], "nearest_contacts_Å": "H···H 1.66, H···H 2.02, H···N 2.07, H···N 2.15, H···H 2.16, H···H 2.16", "gas's_Bader_charge": -0.02, "from_its_centre_to_the_untouched_film's_nearest_atom_Å": 1.9, "film's_largest_move_Å": "H 1.38", "film's_strain_energy_eV": 0.4, "film's_bonds_changed": "none", "gas's_atoms_from_its_centre_Å": "N 0.01 0.03 0.05; H -0.69 -0.70 0.13; H -0.36 0.64 -0.66; H 0.92 -0.31 -0.23", "film's_atoms_within_4_Å_of_that_centre": "H 0.58 0.19 -1.95; H -1.38 0.66 1.76; N 0.97 -2.12 1.30; N 0.46 2.61 -0.48; C -1.01 1.66 1.94; Si -1.10 2.60 0.38; N 0.53 -0.35 -2.81; N -2.66 -0.85 0.75; H 2.84 -0.51 0.35; H 0.39 2.49 -1.49; H -2.03 2.01 -0.63; Si -0.23 -2.98 0.29; Si 0.83 1.54 2.55; N -0.66 -2.69 -1.41; H -3.09 0.07 0.83; Si 2.54 -1.97 0.54; Si 0.59 -2.06 -2.48; Si 0.78 -1.46 3.02; N 1.57 0.07 3.15; H -2.85 -0.61 -2.08; N -1.48 -2.95 1.45; Si -2.32 -1.72 2.22; C 2.28 -2.42 -1.50; H 2.53 1.66 -2.08; H 2.90 -1.57 -1.84; Si 1.83 3.46 0.20"}}, "barrier_to_diffusion_eV": {"r²SCAN+rVV10": 1.98, "rev-vdW-DF2": 2.09, "PBE0-D3(BJ)": 1.78, "r²SCAN": 2.0}, "the_step_across_that_top_in_r²SCAN+rVV10": {"gas's_move_Å": 2.5, "film's_largest_move_Å": 0.7, "smallest_ring_found_that_the_gas_passes_through": "Si₉C₃N₆", "top_above_the_minima_on_its_two_sides,_at_the_relaxations'_settings_eV": [0.79, 0.76]}}, "cell 4": {"search": "The potential tried 72 windows and relaxed 83 hops among 74 sites, in 59,966 force calls. The path repeats after 19.6 Å. DFT was run at 3 of its 13 tops, and at 8 of rival paths.", "highest_top": {"energy_above_the_free_gas_eV": {"r²SCAN+rVV10": 2.59, "rev-vdW-DF2": 2.55, "PBE0-D3(BJ)": 2.47, "r²SCAN": 2.89}, "r²SCAN+rVV10": {"it_is": "a converged saddle", "zero-point_energy_above_the_free_gas's_eV": 0.14, "gas's_wavenumbers_per_cm": [260, 300, 450, 560, 690, 1140, 1620, 1640, 3400, 3500, 3630], "gas's_bonds_Å": [1.009, 1.018, 1.02], "nearest_contacts_Å": "H···H 1.70, H···N 2.13, H···N 2.28, H···N 2.43, H···C 2.46, H···N 2.48", "gas's_Bader_charge": -0.02, "from_its_centre_to_the_untouched_film's_nearest_atom_Å": 1.33, "film's_largest_move_Å": "H 1.62", "film's_strain_energy_eV": 1.31, "film's_bonds_changed": {"made": {"Si–N": 1, "Si–C": 1}}, "gas's_atoms_from_its_centre_Å": "N -0.05 0.02 0.04; H -0.01 -0.99 -0.02; H 0.86 0.37 0.34; H -0.18 0.38 -0.90", "film's_atoms_within_4_Å_of_that_centre": "H 1.49 -0.93 -0.80; N -1.25 2.11 0.65; Si -2.44 0.89 0.07; N -2.43 -0.81 0.50; C 1.60 -1.05 -1.87; N 1.21 1.09 2.31; N 1.62 -1.67 1.66; Si -0.27 1.99 2.17; Si 1.07 -0.59 2.90; Si 0.24 -0.75 -3.12; H 1.53 2.82 -0.48; N -0.33 0.92 -3.11; H 2.43 -0.39 -2.15; N -2.66 1.04 -1.74; Si -2.21 -2.58 0.13; Si 1.11 -3.17 0.86; Si -0.96 3.33 -0.52; C -0.58 -3.51 -0.14; C 0.83 3.61 -0.77; H 3.67 -0.99 -0.65; Si 1.64 -2.87 -1.99; Si -3.10 -1.40 2.01"}}, "barrier_to_diffusion_eV": {"r²SCAN+rVV10": 3.47, "rev-vdW-DF2": 3.09, "PBE0-D3(BJ)": 3.64, "r²SCAN": 3.5}, "the_step_across_that_top_in_r²SCAN+rVV10": {"gas's_move_Å": 2.5, "film's_largest_move_Å": 1.1, "smallest_ring_found_that_the_gas_passes_through": "Si₅CN₄", "larger_ring_found_around_the_gas_at_the_top": "Si₇C₂N₅", "top_above_the_minima_on_its_two_sides,_at_the_relaxations'_settings_eV": [1.56, 0.66]}}, "cell 5": {"search": "The potential tried 73 windows and relaxed 53 hops among 56 sites, in 51,305 force calls. The path repeats after 11.3 Å. DFT was run at 1 of its 8 tops, and at 5 of rival paths.", "highest_top": {"energy_above_the_free_gas_eV": {"r²SCAN+rVV10": 0.4, "rev-vdW-DF2": 0.5, "PBE0-D3(BJ)": 0.31, "r²SCAN": 0.67}, "r²SCAN+rVV10": {"zero-point_energy_above_the_free_gas's_eV": 0.09, "gas's_wavenumbers_per_cm": [140, 250, 320, 390, 430, 1140, 1640, 1680, 3380, 3470, 3500], "gas's_bonds_Å": [1.02, 1.022, 1.023], "nearest_contacts_Å": "H···N 1.85, N···H 1.95, H···H 2.02, H···N 2.26, H···H 2.34, H···N 2.64", "gas's_Bader_charge": -0.03, "from_its_centre_to_the_untouched_film's_nearest_atom_Å": 1.79, "film's_largest_move_Å": "H 1.37", "film's_strain_energy_eV": 0.54, "film's_bonds_changed": "none", "gas's_atoms_from_its_centre_Å": "N -0.04 0.00 0.06; H -0.61 0.22 -0.75; H 0.69 0.71 0.09; H 0.44 -0.87 -0.19", "film's_atoms_within_4_Å_of_that_centre": "H 0.26 -0.38 1.95; H -1.42 -1.86 1.41; N -0.91 1.08 -2.35; C 0.86 -1.06 2.57; H 2.03 2.04 0.84; N 1.61 -2.77 0.13; H 1.36 0.38 -2.92; C -1.38 -2.82 0.88; N -2.68 -1.20 -1.55; H -1.92 1.11 -2.48; Si 2.19 -1.95 1.61; Si -0.45 2.70 -1.94; Si 0.03 0.36 -3.57; H 1.42 -0.43 3.29; H -3.41 1.10 -0.50; H 3.32 -1.04 1.09; Si -2.36 -2.77 -0.74; Si 0.24 -3.67 0.68; C 0.22 3.74 -0.49"}}, "barrier_to_diffusion_eV": {"r²SCAN+rVV10": 2.21, "rev-vdW-DF2": 2.1, "PBE0-D3(BJ)": 2.22, "r²SCAN": 2.22}, "the_step_across_that_top_in_r²SCAN+rVV10": {"gas's_move_Å": 6.0, "film's_largest_move_Å": 1.2, "smallest_ring_found_that_the_gas_passes_through": "Si₁₀C₆N₄", "top_above_the_minima_on_its_two_sides,_at_the_relaxations'_settings_eV": [2.04, 1.66]}}}, "notes_on_the_results": {"doubts": ["The gas broke up or bonded to the film in 85 of the learned potential's 1058 relaxations to a site. Those runs are left out. Many starts force it into tight places, so that share isn't a likelihood. Such a reaction could hold it more tightly, or carry it through in another form. A path also has to go round any hop in which it reacts, which can make the barrier far higher.", "In cell 2, r²SCAN+rVV10 confirmed no saddle at 1 of the path's tops, and slid well aside and below the proposal there, so the value may be too low.", "The search in cell 2 stopped at its limit, so a lower path is more likely to have been missed there.", "At cell 4's highest top, the film has settled 0.03 eV below its first form, even with the gas taken out, so that energy counts from the settled film.", "The search in cell 4 stopped at its limit, so a lower path is more likely to have been missed there.", "At cell 4's lowest site, the film has settled 0.57 eV below its first form, even with the gas taken out, so that energy counts from the settled film.", "At cell 5's lowest site, the film has settled 0.32 eV below its first form, even with the gas taken out, so that energy counts from the settled film."]}, "run_times": ["r²SCAN+rVV10 relaxation and vibrations of the free gas, in VASP (4 atoms): 650 s on 16 vCPUs (Intel Xeon).", "single points in r²SCAN+rVV10, then rev-vdW-DF2, then r²SCAN, then PBE0-D3(BJ), in VASP, 19 runs (4 to 136 atoms): 165 to 1,803 s each on 16 vCPUs (AMD EPYC, Intel Xeon).", "r²SCAN+rVV10 relaxation of the film alone, in VASP, 13 runs (132 atoms): 229 to 866 s each on 16 vCPUs (AMD EPYC, Intel Xeon).", "the search for sites and paths with the learned potential PET-MAD-S 1.6, 5 runs (136 atoms): 6,228 to 14,169 s each on 16 vCPUs (AMD EPYC, Intel Xeon).", "r²SCAN+rVV10 relaxation of the gas at a site, in VASP, 16 runs (136 atoms): 142 to 1,146 s each on 16 vCPUs (AMD EPYC, Intel Xeon).", "r²SCAN+rVV10 search for the saddle at a top, in VASP, 37 runs (136 atoms): 269 to 2,746 s each on 16 vCPUs (AMD EPYC, Intel Xeon).", "r²SCAN+rVV10 relaxations from both sides of the highest top, in VASP, 5 runs (136 atoms): 894 to 2,528 s each on 16 vCPUs (AMD EPYC).", "single points in r²SCAN+rVV10, in VASP, 10 runs (132 atoms): 207 to 313 s each on 16 vCPUs (AMD EPYC, Intel Xeon).", "r²SCAN+rVV10 vibrations of the gas in the held film, in VASP, 10 runs (136 atoms): 942 to 1,583 s each on 16 vCPUs (AMD EPYC, Intel Xeon)."]}